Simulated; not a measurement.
{"step": "Ir(cod)(Cp)* → Ir(cyclo[CCH2CH2CHCHCH2CH2CH])(Cp)* + H*", "covered_by": "O*, 12 in the cell, or 7.4 a nm²", "abbreviations": {"cod": "1,5-cyclooctadiene, C8H12", "Cp": "cyclopentadienyl, C5H5"}, "face": "Ir(111)", "about": "Part of a network of reactions for the thermal atomic layer deposition of Ir on itself. The slab was cut from the crystal at rev-vdW-DF2's lattice (a = 3.859 Å), and is 11.1 Å thick, with its lowest 67% of atoms held. In rev-vdW-DF2's tests of this slab with Cl, CO and an adatom, a finer k-mesh than the energies' moved an energy of adsorption by up to 0.02 eV (1.0%), a wider cell (where the site was the same) by 0.05 eV (2.3%), and more held layers by 0.06 eV (2.9%), where the percentages are of those energies' mean size.", "method": "Plane-wave PAW DFT in our DFT code. rev-vdW-DF2 made the structures and vibrations, from starts that learned potentials proposed, and r²SCAN+rVV10, optB88-vdW and RPBE are single points on those structures. optB88-vdW is close kin to rev-vdW-DF2, so their agreement shows little. RPBE has no dispersion, so it binds large fragments too weakly, to the slab and to each other. A star marks what is adsorbed. Energies are electronic, with no zero-point energy unless they say so. PET-MAD ran with D3 dispersion. The slab is Ir150, with its lowest 100 atoms held, in a cell of 1.61 nm² by 32.5 Å, with a dipole correction. Its k-mesh is 2×2 shifted for structures and 3×3 shifted for energies, which are extrapolated from a Gaussian smearing of 0.2 eV. Each energy had a search for lower electronic states. rev-vdW-DF2's also tested for a magnet, and the other methods have spin only where it found one. In a bond or a structure the slab's atoms are marked (s) and the layer's (l), and z is from the slab's highest atom under the layer alone. Atoms count as bonded within 1.22 times the sum of their covalent radii plus 0.1 Å, and hollows of different stacking aren't told apart. Wavenumbers are with the slab held still, so by the reduced mass the stretch of a bond to one of its atoms is too low, by up to about half where that atom is much the lighter. The layer is held still too, so the stretch of a heavy atom's bond to one of its light atoms can be several times too low. The layer's copies are spectators, and whatever the equation names is added to them. Every structure has that same count, which stay whole on the slab but are arranged anew, and its energy is taken against the layer alone, as its own search arranged it, which needn't be the lowest way. What is added can squeeze the spectators into the rest of a small cell, which can cost more than on a wide face at this coverage. Only a metal atom that is added, bare or in a complex, may bond to spectators, and not if one of its ligands is their like. Any other bond to one counts as another species, and so as another step. Whether such a layer would form, or last at a process's temperature, isn't tested here. Each reactant and product is at its lowest found, in a cell of its own with the whole layer. But Ir(cod)(Cp)* was sought by landing the free molecule, so a lower form may lie behind a barrier. A path may pass through such a form, and the values still count from the given one.", "the_layer_alone_in_rev-vdW-DF2": {"copies_by_their_bonds": {"O to 3 Ir": 12}}, "search": "The learned potential PET-MAD began 18 scans and 40 guesses with the bonds half made, tried tops in 80 further arrangements of the spectators, and refined the lowest. DFT tried 3 of its lowest paths, and a lower one may exist. Moves between sites, of the spectators too, are taken to be faster than the step.", "known_errors": ["Against 15 barriers of small molecules on Ru, Rh, Ir and NiAl, derived from measurements (three are those of functionals that match molecular beams, one of them RPBE), the mean absolute error was 0.41 eV (46% of the mean size) in rev-vdW-DF2, 0.50 (55%) in r²SCAN+rVV10, 0.35 (39%) in optB88-vdW and 0.16 (18%) in RPBE. On average rev-vdW-DF2 put the 7 from the gas 0.56 eV (77%) too low, the 5 splittings on the surface 0.29 eV (31%) too low and the 3 recombinations 0.28 eV (22%) too high. In rev-vdW-DF2, 29 differences between them of over 0.2 eV (0.87 on average) were 58% off, and 86% had the right sign. So rev-vdW-DF2 missed our pass mark (0.2 eV and 25%, with differences under 50% off and 85% right in sign). RPBE met it. Trends between faces are barely tested. No measured case had a halogen, a precursor or a large ligand, or was on Mo or a silicide.", "In all 26 whole reactions that were checked against tabulated enthalpies (of metal halides, carbonyls and RuO₄), all four methods put the way from the gaseous precursor to the film too far uphill, by a mean 1.6 to 1.9 eV a molecule (47% to 57% of the mean size). Their spread doesn't show this error, and how it's shared among the steps is unknown.", "That check is of clean faces. Among spectators only two values were checked, water's binding among O on Ru and CO's barrier to burning among O on Rh (with 0.44 of a layer, against the measured 0.5), and the mean absolute error was 0.18 eV (20% of the mean size) in rev-vdW-DF2, 0.33 (37%) in r²SCAN+rVV10, 0.18 (21%) in optB88-vdW and 0.27 (30%) in RPBE. These are too few for a pass.", "A lower arrangement may exist. A fragment that is no step's reactant has seldom had such a start.", "Of 161 random states and tops on covered faces, a search twice as long from another seed found one lower by over 0.1 eV for 29 (18%), by 1.12 eV at most, and only a higher one for 25. It found one for 1 of the 2 that had none.", "In 14 random cases with no spin in the narrower cells, VASP's r²SCAN+rVV10 gave the saddles' heights over their two ends within 0.008 eV of this program's on average (1.0% of their mean size), and 0.04 eV at worst."], "outcome": "The top is a saddle that was converged on DFT's forces, with a negative curvature along its mode. DFT relaxations from its two sides gave the structures before and after it. Those could stop at 0.05 eV/Å, so either may be a shelf and no true minimum.", "top_above_the_reactants_eV": {"covered": {"rev-vdW-DF2": 1.44, "r²SCAN+rVV10": 1.37, "optB88-vdW": 1.52, "RPBE": 1.84, "range": "0.47 eV, 30% of their mean size (0.15 eV without RPBE)"}, "clean": {"r²SCAN+rVV10": 0.2, "optB88-vdW": 0.62, "RPBE": 1.46}}, "top_above_the_free_molecule_eV": {"covered": {"rev-vdW-DF2": -0.06, "r²SCAN+rVV10": -0.47, "optB88-vdW": -0.15, "RPBE": 2.04, "range": "2.51 eV, 369% of their mean size (0.41 eV without RPBE)", "signs": "differ, but only by RPBE's"}, "clean": {"r²SCAN+rVV10": -1.36, "optB88-vdW": -0.67, "RPBE": 1.96}}, "rise_of_the_top_from_the_clean_face_eV": {"r²SCAN+rVV10": 0.89, "optB88-vdW": 0.52, "RPBE": 0.08, "signs": "agree"}, "rates": {"about": "By transition-state theory, at kT/h over the highest in free energy of the top and the two sides, with no tunnelling, diffusion or count of equivalent paths. Where two fragments meet, a constant is per site, and is to be multiplied by both coverages. The adsorbate's atoms vibrate harmonically on a rigid slab, with imaginary modes and those under 50 cm⁻¹ raised to that, which understates the entropy of what is loosely bound. They leave out the layer's own vibrations and the entropy of its arrangements. The products apart have no energy here, so no rise to them is counted.", "°C": [200, 300, 400], "forward": {"rev-vdW-DF2_zero_point_change_to_the_top_eV": -0.22, "rev-vdW-DF2_prefactor_over_the_top_at_300_°C_per_s": "1.6e+13", "log10_rate_constant_per_s": {"rev-vdW-DF2": [0.1, 2.5, 4.2], "r²SCAN+rVV10": [0.9, 3.1, 4.7], "optB88-vdW": [-0.8, 1.7, 3.5], "RPBE": [-4.1, -1.0, 1.2], "range": [5.0, 4.1, 3.5], "range_without_RPBE": [1.7, 1.4, 1.2]}}, "from_the_gas": {"about": "Of an ideal gas that is trapped at every collision, and then either leaves or takes this step, on 15 sites a nm². It assumes a free way to where the path begins, which may be a ready hole in the layer, so the real chance may be orders of magnitude lower.", "collisions_per_site_and_s_at_10_Pa": [4200.0, 3800.0, 3500.0], "log10_chance_per_collision_if_the_way_in_is_free": {"rev-vdW-DF2": [-2.8, -3.0, -3.2], "r²SCAN+rVV10": [0.0, -0.1, -0.4], "optB88-vdW": [-1.9, -2.3, -2.6], "RPBE": [-25.2, -21.6, -19.0], "range": [25.2, 21.5, 18.6], "range_without_RPBE": [2.8, 2.9, 2.8]}}}, "in_rev-vdW-DF2": {"apart": {"Ir(cod)(Cp)*": "C to 1 Ir"}, "along_the_path": {"before": {"eV_against_the_top_on_the_structures_mesh": -0.71, "parting_C14–H15_Å": 1.15, "bonded": "no bond to the slab"}, "top": {"eV_against_the_top_on_the_structures_mesh": 0.0, "parting_C14–H15_Å": 1.77, "bonded": "C to 1 Ir; H to 1 Ir (×2)"}, "after": {"eV_against_the_top_on_the_structures_mesh": -0.11, "parting_C14–H15_Å": 2.29, "bonded": "C to 1 Ir; H to 2 Ir; H to 1 Ir"}}, "at_the_top": {"bonds_to_the_slab_Å": {"C14–Ir(s)": [2.26], "H15–Ir(s)": [1.68], "H17–Ir(s)": [1.87]}, "own_bonds_Å": {"Ir1–C2": 2.13, "Ir1–C4": 2.14, "C2–C4": 1.44, "C4–C6": 1.53, "C6–C9": 1.54, "Ir1–C12": 2.11, "C9–C12": 1.52, "Ir1–C14": 2.15, "C12–C14": 1.45, "C14–C16": 1.52, "C16–H17": 1.15, "C2–C19": 1.5, "C16–C19": 1.53, "Ir1–C22": 2.23, "Ir1–C24": 2.25, "C22–C24": 1.44, "Ir1–C26": 2.32, "C24–C26": 1.44, "Ir1–C28": 2.3, "C26–C28": 1.42, "Ir1–C30": 2.23, "C22–C30": 1.43, "C28–C30": 1.44}, "bader_charge_e": 0.38, "bader_charges_e": {"Ir1": 0.56, "C2": -0.08, "C4": -0.09, "C6": 0.05, "C9": 0.05, "C12": -0.07, "C14": -0.24, "C16": 0.03, "C19": 0.06, "C22": -0.08, "C24": -0.11, "C26": -0.08, "C28": -0.09, "C30": -0.1}, "work_function_eV": {"the_layer_alone": 6.26, "with_it": 4.86}, "wavenumbers_cm-1": "775i 30 34 44 53 64 103 109 130 160 187 192 275 286 303 310 325 330 372 389 406 481 493 501 559 563 575 653 686 780 788 793 798 809 812 813 826 837 873 885 891 892 928 954 974 979 983 996 999 1028 1033 1041 1075 1103 1142 1154 1187 1190 1191 1229 1235 1257 1270 1277 1298 1322 1326 1336 1339 1348 1392 1404 1409 1420 1425 1457 1596 2322 2905 2908 2950 2952 2960 2984 2991 3010 3027 3029 3115 3133 3147 3150 3160", "to_the_nearest_spectators_Å": ["H25–O(l) 2.32", "H18–O(l) 2.37", "H13–O(l) 2.49"], "structure_Å": "Ir1 0.00 0.00 3.94; C2 -1.07 1.65 4.75; H3 -1.90 1.31 5.37; C4 0.25 1.61 5.32; H5 0.31 1.20 6.34; C6 1.35 2.61 4.98; H7 1.94 2.82 5.89; H8 0.92 3.57 4.68; C9 2.28 2.05 3.88; H10 2.74 2.86 3.28; H11 3.12 1.51 4.35; C12 1.55 1.06 2.99; H13 2.22 0.37 2.47; C14 0.31 1.39 2.33; H15 -0.39 0.10 1.32; C16 -0.41 2.70 2.59; H17 -1.05 3.04 1.69; H18 0.32 3.52 2.71; C19 -1.47 2.64 3.69; H20 -2.42 2.31 3.25; H21 -1.64 3.65 4.10; C22 0.88 -1.86 4.81; H23 1.89 -1.91 5.21; C24 0.50 -2.13 3.45; H25 1.17 -2.44 2.65; C26 -0.93 -2.04 3.36; H27 -1.54 -2.23 2.48; C28 -1.43 -1.66 4.63; H29 -2.47 -1.48 4.88; C30 -0.31 -1.53 5.53; H31 -0.37 -1.27 6.58; Ir(s) 0.37 0.97 0.11; Ir(s) -1.01 3.32 -0.15; O(l) 3.00 -2.12 1.26; O(l) 1.68 4.81 1.25; O(l) 4.38 0.28 1.24"}}, "notes": ["In RPBE the reactant lies above the free molecule at this structure, so barriers and rates from that state mean little there."], "doubts": ["The barrier to getting through the layer from the gas has no estimate here, and may be what limits this step."], "run_times": ["a search for a fragment's layers with the learned potential PET-MAD (179 atoms): 2,130 s on 16 vCPUs (AMD EPYC).", "anneals by molecular dynamics, and relaxations with a learned potential, and not DFT (162 atoms): 146 s on one shared H100.", "relaxations with a learned potential, and not DFT (162 atoms): 1 s on one shared H100.", "rev-vdW-DF2 relaxation of a slab in our DFT code, 4 runs (162 atoms): 179 to 242 s each on 16 vCPUs (AMD EPYC).", "a run of our DFT code that needed more memory, 3 runs (162 to 193 atoms): 199 to 387 s each on 16 vCPUs (AMD EPYC, Intel Xeon).", "rev-vdW-DF2 single point on a slab in our DFT code, with a search for lower electronic states, 3 runs (162 to 193 atoms): 723 to 1,107 s each on 32 vCPUs (AMD EPYC, Intel Xeon).", "a search for a fragment's poses with the learned potential PET-MAD (181 atoms): 1,373 s on 16 vCPUs (AMD EPYC).", "a search for a step's saddles with the learned potential PET-MAD, 2 runs (181 to 193 atoms): 2,002 to 3,656 s each on 16 vCPUs (AMD EPYC, Intel Xeon).", "a search for a fragment's poses among spectators with the learned potential PET-MAD (193 atoms): 1,019 s on 16 vCPUs (Intel Xeon).", "rev-vdW-DF2 search for a saddle and its ends in our DFT code, with the learned potential PET-MAD choosing the steps (193 atoms): 7,731 s on 16 vCPUs (Intel Xeon).", "r²SCAN+rVV10 single point on a slab in our DFT code, with a search for lower electronic states, 2 runs (162 to 193 atoms): 968 to 1,794 s each on 16 vCPUs (AMD EPYC, Intel Xeon).", "optB88-vdW single point on a slab in our DFT code, with a search for lower electronic states, 2 runs (162 to 193 atoms): 267 to 395 s each on 16 vCPUs (AMD EPYC, Intel Xeon).", "RPBE single point on a slab in our DFT code, with a search for lower electronic states, 2 runs (162 to 193 atoms): 201 to 243 s each on 16 vCPUs (AMD EPYC, Intel Xeon).", "rev-vdW-DF2 single point on a slab in our DFT code, with a search for lower electronic states (162 atoms): 91 s on 16 vCPUs (AMD EPYC).", "rev-vdW-DF2 force constants of an adsorbate by finite differences in our DFT code, 6 runs (193 atoms): 1,860 to 3,387 s each on 16 vCPUs (AMD EPYC, Intel Xeon)."]}